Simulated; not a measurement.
{"formula": "Hf3RhN", "space_group": "Cmcm", "property": "electric field gradients and quadrupole couplings", "method": {"name": "r²SCAN", "program": "dft", "known_error": "In our tests on 74 crystals, 83 quadrupole couplings of various elements lay typically 10% from the measured ones, and within 25% four times in five, though small ones can be far off."}, "notes": ["The gradients are for atoms at rest. Vzz is the tensor's principal value of largest size. A coupling is the size of eQVzz/h, for the isotope's tabulated quadrupole moment Q (Stone, IAEA, INDC(NDS)-0833, 2021). A site's number counts its element's sites in the structure's order.", "Spin–orbit coupling is left out, which can move the gradients at and beside Hf. In our tests it moved some heavy elements' by next to nothing, and Bi's in Bi₂Se₃ by over half."], "caution": "Some of these results are doubtful; see the notes after them.", "structure": {"cell": {"a": 3.229, "b": 11.462, "c": 8.767}, "sites": [["Hf", "4c", 0, 0.0557, 0.25], ["Hf", "8f", 0, 0.3701, 0.0594], ["Rh", "4c", 0, 0.7465, 0.25], ["N", "4a", 0, 0, 0]], "relaxed_in": "r²SCAN", "starting_structure": "a calculated one, made by putting other elements into a structure from the Materials Project or the Crystallography Open Database and relaxing it with the learned potential PET-OMat"}, "values": {"sites": {"Hf1": {"Vzz_1e21_V_per_m2": 12.2, "asymmetry": 0.12, "isotope": "177Hf", "quadrupole_coupling_size_MHz": 995, "highest_NQR_line_MHz": 213}, "Hf2": {"Vzz_1e21_V_per_m2": 10.1, "asymmetry": 0.9, "isotope": "177Hf", "quadrupole_coupling_size_MHz": 823, "highest_NQR_line_MHz": 161}, "Rh": {"Vzz_1e21_V_per_m2": 13.4, "asymmetry": 0.52}, "N": {"Vzz_1e21_V_per_m2": -0.51, "asymmetry": 0.08, "Vzz_axis": "along b", "isotope": "14N", "quadrupole_coupling_size_MHz": 0.251, "highest_NQR_line_MHz": 0.193}}}, "ground_state": {"method": "r²SCAN", "program": "dft", "energy_above_hull_meV_per_atom": 0, "magnetic_order": "none"}, "notes_on_the_results": {"notes": ["Among the atoms of N, Vzz lies along 2 different directions.", "By Löwdin's projections, N's p orbital along the axis of Vzz holds 1.42 electrons, and the two across it 1.40 each on average. These counts move charge from anions to cations, so they compare only between sites with like neighbours, and to about 0.03 electron. In our tests an imbalance of under 0.2 electron followed the gradient poorly.", "At Hf1, Hf2 and Rh, a coarser mesh of k-points may change the gradient by up to a quarter, or by 0.04 × 10²¹ V/m² where it is small.", "Where the asymmetry is near 1, Vzz's sign and axis say little."]}, "run_times": {"this_property": ["r²SCAN single point with electric field gradients, 2 runs (10 atoms): 23 s (1,176 k-points) and 36 s (2,430 k-points) on 16 vCPUs (AMD EPYC).", "r²SCAN single point (10 atoms, 600 k-points): 46 s on 4 vCPUs (AMD EPYC).", "Together these used 19 vCPU-minutes."]}}